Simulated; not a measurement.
{"title": "HF breaking the Si–O back bond of (*O)₃Si(OH), with NH₃ as the proton's relay, on α-quartz SiO₂(10-10) with 7.6 vicinal silanols per nm²", "sort": "cleavage of a back bond", "process": "chemical etching, by neutral molecules or atoms in a vacuum, with no ions, light or solvent", "equation": "(*O)₃Si(OH) + HF(g) + NH₃(g) → (*O)₂SiF(OH) + *OH + NH₃(g)", "notation": "A star marks an atom that is bound to the rest of the solid, a dot a dangling bond, and (g) one molecule or atom in the gas.", "surface": "α-quartz SiO₂(10-10) with 7.6 vicinal silanols per nm².", "molecules": ["HF, hydrogen fluoride", "NH₃, ammonia"], "series": [{"series": "A molecule breaks one of a surface atom's bonds (the etchant: HF; the surface: α-quartz SiO₂(10-10) with 7.6 vicinal silanols per nm²; the site: 1; the bond: to *O (a back bond); the atom's end groups: (OH); the atom's bonds to the solid: 3)", "what_changes": "the proton's relay", "here": "NH₃"}, {"series": "A molecule breaks one of a surface atom's bonds (the etchant: HF; the proton's relay: NH₃; the surface: α-quartz SiO₂(10-10) with 7.6 vicinal silanols per nm²; the site: 1; the bond: to *O (a back bond); the atom's bonds to the solid: 3)", "what_changes": "the atom's end groups", "here": "(OH)"}, {"series": "A molecule breaks one of a surface atom's bonds (the etchant: HF; the proton's relay: NH₃; the atom's end groups: (OH); the atom's bonds to the solid: 3; the kind of bond: one to the solid)", "what_changes": "the surface and its site, and where an atom has unlike bonds the one that breaks", "here": "α-quartz SiO₂(10-10) with 7.6 vicinal silanols per nm²; site 1; (*O)₃Si(OH); bond to *O (a back bond)"}], "method": {"slab": "The slab was cut from the bulk crystal, with six planes of Si. Its lowest layers are held at the bulk's places, and their cut bonds are capped with OH. Its top was annealed with the learned potential PET-MAD-S 1.6, and r²SCAN+rVV10 then chose among several forms. For this record DFT relaxed all but the 50 held atoms of the slab's 120 (Si₃₀H₂₀O₇₀), in a periodic cell of 11.12 by 11.80 Å at 85° (1.31 nm²) that is 25 Å high. The cell's sides and the held atoms' places were set beforehand, with our DFT code, another plane-wave PAW code.", "dft": "Plane-wave PAW DFT in VASP 6.6.1, with a cutoff of 500 eV, the Γ point alone, Gaussian smearing of 0.01 eV and a dipole correction. Each gas is one molecule in a box, at the same cutoff. The PAW datasets are VASP's F_GW_new, H_GW, N_GW_new, O_GW_new and Si, whose projectors are applied in real space on slabs. Structures were converged on r²SCAN+rVV10's own forces, to 0.03 eV/Å unless a doubt says otherwise, by our optimiser, in which a learned potential only chooses the next point. Each energy is then a single point from a fresh start, with its total moment held at a whole number. Where a closed shell on a slab had orbitals that polarise easily, or a narrow gap, a start with opposed moments was tried too, and a triplet if that won, if the gap was narrow or, in r²SCAN+rVV10, if one atom had filled and empty levels close together. A molecule with a small gap was tried at other total moments. Other methods began from r²SCAN+rVV10's moments, and on a slab kept an open shell's total. The lowest state is given, and that search can miss a lower one. The values in HSE06-D3(BJ), rev-vdW-DF2 and RPBE are such single points on r²SCAN+rVV10's structures, and not those methods' own minima or saddles. RPBE has no dispersion term, so can put a state that dispersion binds, as it does a large adsorbed molecule, far too high. Short launches in RPBE start each run, seed its spins, and print the charges of r²SCAN+rVV10's orbitals, which they then hold still. Their energies and forces, of which VASP can warn, aren't used. HSE06's exact exchange is on VASP's coarser grid (PRECFOCK = Fast), which by an estimate puts about 1% of such cases off by 0.02 to 0.05 eV, or over 10% of a small value.", "search": "Paths were searched with the potential PET-MAD (PET-MAD-S 1.6, learned from r²SCAN without spin), with D3(BJ) added. From 3 choices of reacting atoms it relaxed 179 poses with the bonds half made, tried to climb from 26 of them to saddles, and drove the bonds from 16 other starts, and found 24 paths, repeats included. 3 of the lowest paths were then tried in DFT. The record gives one that runs downhill from the gas if there is one, and otherwise the lowest, preferring those without side reactions. Each saddle has a negative curvature in DFT, and was followed down on both sides. A lower path, or another reaction altogether, may exist. Any barrier between the gas and the path's start wasn't searched for in DFT. Beside those counts, a second search from 40 new starts, with another learned potential, offered DFT no further path. The lowest product was also sought by a second search, from new starts. Adsorbed forms were then sought again, by 234 relaxations on PET-MAD, this time also keeping those in which a proton passes to a base. DFT relaxed 3 of the new forms, which gave the adsorbed complex.", "clusters": "A value “on a cluster” is the slab's in HSE06-D3(BJ), plus the named method's less HSE06-D3(BJ)'s on H10FNO4Si2, which is cut from each structure around the reacting atoms, with H on its 5 cut bonds. A gas is its own cluster. Those runs are PySCF's, all-electron and scalar-relativistic (X2C), with density fitting and no counterpoise correction. The functionals are in x2c-TZVPPall with added diffuse functions, and the VV10 and rVV10 terms are evaluated on densities that were converged without them. CCSD(T) is on restricted Hartree–Fock orbitals in x2c-TZVPPall, with a frozen core, and without the empty natural orbitals that MP2 and HSE06 hardly fill. MP2 adds those orbitals and the step to x2c-QZVPPall with diffuse functions, without extrapolating. Whatever the cluster leaves out, such as most of a molecule's binding by dispersion, stays the hybrid's. As a test of the cut, the change from r²SCAN+rVV10 to HSE06-D3(BJ) in the barrier differs by 0.08 eV between cluster and slab, or 4% of that value. In six steps of deposition, ωB97M-V's values on a cluster lay a mean 0.07 eV (6%) from its values on the whole slab in our DFT code, mostly binding more, and 0.19 eV (25%) for one adsorption.", "zero_point_terms": "They are harmonic, from the vibrations of 13 atoms at and around the reacting bonds, with all the others held. DFT's are from central differences of 0.03 Å, which soften the turning of an X–H, so that a free H₂'s or HF's reads up to about 200i cm⁻¹. "}, "known_errors": ["Where 17 saddles from the same search were set against experiments, mostly for small molecules on silicon and metals, r²SCAN+rVV10's energy from the gas was off by 0.38 eV on average (70% of their mean size), and too low in 16. Against seven measured activation energies of eliminations from silanes, halodisilanes and germanes in the gas, r²SCAN+rVV10 with zero-point terms was off by 0.18 eV on average (8%), and missed our mark on the changes between like reactions (0.28 eV off, or about 100% of their mean size). On those molecules ωB97M-V (7%) and CCSD(T) (5%) met our marks. The highest step of one atom's removal didn't predict the measured activation energies of eight whole etches of Si and SiO₂, and missed our mark. Three of those, all by halogens or their atoms, had a stage for which no path to a stable product was found, and the other five were off by 0.8 eV on average (about 80%). These checks, and any counts of repeated searches, are from calculations in our DFT code, another code. The quickest 26 of 28 steps that were searched afresh in both codes had the same sort of outcome, though in one a search found only a part of the path. Their r²SCAN+rVV10 barriers and other energies differed by a mean 0.018 eV (under 2%), and by at most 0.05 eV but for two reaction energies (0.13 and 0.28 eV), whose searches probably found different products. The other 2 weren't compared.", "In a random 44 steps with a whole barrier, a harder search from another seed moved that by a mean 0.04 eV (3%), and lowered no highest saddle by over 0.05 eV, but in two it found only a barrier 0.3 or 0.5 eV (5 or 48%) higher. Of eight with a partial or stray path, it lowered one by 1.05 eV (75% of those barriers' mean). Of 11 with no barrier, it gave a saddle in one. ", "Energies are electronic ones, extrapolated to no smearing, with no zero-point, thermal or entropy terms and no spin–orbit coupling. They hold for this slab and coverage, and the slab's size wasn't varied for this case.", "A lower adsorbed form may still lie nearby. "], "doubts": ["Some of these results are doubtful; see the notes after them."], "reacting_bonds": {"mechanism_searched": "The reacting Si atom gains F, and the O atom from which it parts gains H. The proton goes by way of NH₃, which takes it and gives up one of its own.", "site_and_mechanism": "by a relay", "bonds_to_form": ["Si71–F121", "N123–H122", "O65–H124"], "bonds_to_break": ["F121–H122", "N123–H124", "Si71–O65"]}, "outcome": "Two saddles were found on the path. The step's largest rise is from the adsorbed complex to the products apart.", "values": [{"quantity": "barrier", "definition": "The energy of saddle 2 less that of the adsorbed complex. It's the path's largest rise from a minimum to a later saddle. The path itself starts 0.43 eV above the latter, and no barrier between those two was calculated.", "eV": {"r²SCAN+rVV10": 1.77, "CCSD(T) on a cluster": 1.91, "HSE06-D3(BJ)": 1.99, "rev-vdW-DF2": 1.89, "RPBE": 2.28, "ωB97M-V on a cluster": 1.87}, "agreement": "The slab's 3 methods with dispersion span 0.22 eV, or 12% of r²SCAN+rVV10's value.", "zero_point_term_to_add_eV": {"r²SCAN+rVV10": -0.09}}, {"quantity": "saddle's energy from the gas", "definition": "The energy of saddle 2 less that of the reactants apart. It's negative where the saddle lies below the gas's level.", "eV": {"r²SCAN+rVV10": -0.06, "CCSD(T) on a cluster": 0.39, "HSE06-D3(BJ)": 0.26, "rev-vdW-DF2": 0.14, "RPBE": 1.32, "ωB97M-V on a cluster": 0.25}, "agreement": "The slab's 3 methods with dispersion disagree on the sign, and span 0.32 eV. RPBE, without dispersion, has the opposite sign to r²SCAN+rVV10. CCSD(T) on a cluster has the opposite sign to r²SCAN+rVV10. ωB97M-V on a cluster has the opposite sign to r²SCAN+rVV10.", "zero_point_term_to_add_eV": {"r²SCAN+rVV10": 0.15}}, {"quantity": "reverse barrier", "definition": "The energy of saddle 2 less that of the path's end. It's the largest such rise on the way back from the path's end.", "eV": {"r²SCAN+rVV10": 0.2, "CCSD(T) on a cluster": 0.32, "HSE06-D3(BJ)": 0.25, "rev-vdW-DF2": 0.11, "RPBE": 0.32, "ωB97M-V on a cluster": 0.27}, "agreement": "The slab's 3 methods with dispersion span 0.14 eV, or 70% of r²SCAN+rVV10's value.", "zero_point_term_to_add_eV": {"r²SCAN+rVV10": -0.04}}, {"quantity": "largest rise", "definition": "Each method's own largest rise from one state to a later one, between the reactants and the products, among the states that it calculated. In r²SCAN+rVV10 it's from the adsorbed complex to the products apart. In r²SCAN+rVV10 its surface after the step lies 0.75 eV above the lowest product found, so a better way to the gas may need up to that much less.", "eV": {"r²SCAN+rVV10": 2.12, "CCSD(T) on a cluster": 2.04, "HSE06-D3(BJ)": 2.21, "rev-vdW-DF2": 2.29, "RPBE": 2.28, "ωB97M-V on a cluster": 2.09}, "agreement": "The slab's 3 methods with dispersion span 0.17 eV, or 8% of r²SCAN+rVV10's value.", "zero_point_term_to_add_eV": {"r²SCAN+rVV10": -0.14}}, {"quantity": "adsorption energy", "definition": "The energy of the adsorbed complex less that of the reactants apart. It's negative where the gas binds, and includes a proton's move to a base. Only places near the reacting sites were searched.", "eV": {"r²SCAN+rVV10": -1.83, "CCSD(T) on a cluster": -1.52, "HSE06-D3(BJ)": -1.73, "rev-vdW-DF2": -1.76, "RPBE": -0.96, "ωB97M-V on a cluster": -1.63}, "agreement": "The slab's 3 methods with dispersion agree on the sign, and span 0.10 eV, or 5% of r²SCAN+rVV10's value. RPBE, without dispersion, has the same sign as r²SCAN+rVV10.", "zero_point_term_to_add_eV": {"r²SCAN+rVV10": 0.24}}, {"quantity": "reaction energy", "definition": "The energy of the products apart less that of the reactants apart. It's negative where the step releases energy. The surface after was relaxed from this path's end, and may not be in its lowest form.", "eV": {"r²SCAN+rVV10": 0.29, "CCSD(T) on a cluster": 0.51, "HSE06-D3(BJ)": 0.48, "rev-vdW-DF2": 0.53, "RPBE": 1.08, "ωB97M-V on a cluster": 0.47}, "agreement": "The slab's 3 methods with dispersion agree on the sign, and span 0.24 eV, or 83% of r²SCAN+rVV10's value. RPBE, without dispersion, has the same sign as r²SCAN+rVV10.", "zero_point_term_to_add_eV": {"r²SCAN+rVV10": 0.1}}, {"quantity": "reaction energy to the lowest product found", "definition": "The same equation's energy, to the lowest product of a separate search over sites and conformers, which a learned potential proposed and DFT relaxed. No path to that product was calculated. This case's series take this value. Its route or site: by a relay. In it O56 is bonded to H124 and Si46; Si71 is bonded to F121, O111, O77 and O65; F121 is bonded to Si71; H124 is bonded to O56.", "eV": {"r²SCAN+rVV10": -0.46, "HSE06-D3(BJ)": -0.31, "rev-vdW-DF2": -0.36, "RPBE": -0.11}, "agreement": "The slab's 3 methods with dispersion agree on the sign, and span 0.15 eV, or 33% of r²SCAN+rVV10's value. RPBE, without dispersion, has the same sign as r²SCAN+rVV10."}, {"quantity": "reaction energy before anything leaves", "definition": "The energy of the path's end less that of the reactants apart.", "eV": {"r²SCAN+rVV10": -0.27, "CCSD(T) on a cluster": 0.07, "HSE06-D3(BJ)": 0.01, "rev-vdW-DF2": 0.03, "RPBE": 1.0, "ωB97M-V on a cluster": -0.02}, "agreement": "The slab's 3 methods with dispersion lie on both sides of zero, and span 0.30 eV, or 111% of r²SCAN+rVV10's value. RPBE, without dispersion, has the opposite sign to r²SCAN+rVV10. CCSD(T) on a cluster has the opposite sign to r²SCAN+rVV10.", "zero_point_term_to_add_eV": {"r²SCAN+rVV10": 0.19}}, {"quantity": "desorption energy of what leaves", "definition": "The energy of the products apart less that of the path's end. It includes the surface's relaxation afterwards, and no barrier to it was searched for. In r²SCAN+rVV10 its surface after the step lies 0.75 eV above the lowest product found, so a better way to the gas may need up to that much less.", "eV": {"r²SCAN+rVV10": 0.55, "CCSD(T) on a cluster": 0.45, "HSE06-D3(BJ)": 0.47, "rev-vdW-DF2": 0.51, "RPBE": 0.08, "ωB97M-V on a cluster": 0.49}, "agreement": "The slab's 3 methods with dispersion agree on the sign, and span 0.08 eV, or 15% of r²SCAN+rVV10's value. RPBE, without dispersion, has the same sign as r²SCAN+rVV10.", "zero_point_term_to_add_eV": {"r²SCAN+rVV10": -0.09}}], "rate_constants": {"about": "log₁₀ of rates in s⁻¹ over one saddle at one site, by harmonic transition-state theory. Each takes its method's energies, and r²SCAN+rVV10's quantum vibrations of the atoms that the zero-point terms cover, with those under 50 cm⁻¹ raised to that. The spread is that of the methods with dispersion. It isn't the whole error, since tunnelling, other paths, anharmonic motion and the other atoms' entropy are left out. None is given where a barrier is too low for the theory, or from a molecule that the method binds by under 3kT. They haven't been checked against measurements, and aren't rates of growth or etching.", "tables": [{"of": "From the adsorbed complex over saddle 2. The products lie above this saddle, so the whole step can be far slower.", "rates": [{"celsius": 25, "log10_per_second": {"r²SCAN+rVV10": -15.8, "CCSD(T) on a cluster": -18.1, "HSE06-D3(BJ)": -19.4, "rev-vdW-DF2": -17.8, "RPBE": -24.4, "ωB97M-V on a cluster": -17.5}, "spread_in_decades": 3.6}, {"celsius": 250, "log10_per_second": {"r²SCAN+rVV10": -3.4, "CCSD(T) on a cluster": -4.7, "HSE06-D3(BJ)": -5.4, "rev-vdW-DF2": -4.6, "RPBE": -8.3, "ωB97M-V on a cluster": -4.3}, "spread_in_decades": 2.0}, {"celsius": 600, "log10_per_second": {"r²SCAN+rVV10": 3.3, "CCSD(T) on a cluster": 2.5, "HSE06-D3(BJ)": 2.1, "rev-vdW-DF2": 2.6, "RPBE": 0.4, "ωB97M-V on a cluster": 2.7}, "spread_in_decades": 1.2}]}, {"of": "Backwards from the path's end over saddle 2. The molecule can desorb instead, so this doesn't rank gases by how readily they react.", "rates": [{"celsius": 25, "log10_per_second": {"r²SCAN+rVV10": 9.3, "CCSD(T) on a cluster": 7.2, "HSE06-D3(BJ)": 8.6, "rev-vdW-DF2": 10.8, "RPBE": null, "ωB97M-V on a cluster": 8.1}, "spread_in_decades": 3.6}, {"celsius": 250, "log10_per_second": {"r²SCAN+rVV10": 10.3, "CCSD(T) on a cluster": 9.2, "HSE06-D3(BJ)": 9.9, "rev-vdW-DF2": 11.2, "RPBE": null, "ωB97M-V on a cluster": 9.7}, "spread_in_decades": 2.0}, {"celsius": 600, "log10_per_second": {"r²SCAN+rVV10": 10.9, "CCSD(T) on a cluster": 10.2, "HSE06-D3(BJ)": 10.7, "rev-vdW-DF2": 11.4, "RPBE": null, "ωB97M-V on a cluster": 10.5}, "spread_in_decades": 1.2}]}]}, "notes": ["In the adsorbed complex a proton is already shared or has passed to a base, and no other bond has changed. That is the lowest state found before the highest saddle.", "Where two minima follow each other on the path, the saddle between them wasn't located. They can differ in conformation or in bonding."], "states": {"about": "All of these are r²SCAN+rVV10's, unless a key names another method. An atom's number is its place in the cell, and a bonded neighbour is any atom within about 1.3 times the sum of the covalent radii, which at a saddle can be a mere contact. Energies count from the surface before the step, with any arriving gas far away. An imaginary wavenumber is from DFT's curvature along a direction that the optimiser's model gave, so its size is roughly a lower limit. Stiff vibrations are the harmonic ones above 1300 cm⁻¹, of the atoms around the reacting bonds alone. A slab's gap and edges are those of the whole thin slab at its k-points, surface states and underside included, so they aren't the material's own. Where a molecule has no bound empty level, its LUMO is a state of its box. The dipole is the whole cell's, and is positive where its positive end is on top. Bader's charges are from VASP's smooth valence density, in basins that critic2 found, and in tests lay up to 0.23 e from those of our DFT code (about 6% of Si's, and 10% of H's). ", "in_order": [{"state": "the surface before the step", "is": "a minimum", "lengths_Å": {"Si71–O65": 1.63}, "stiff_vibrations_per_cm": [3405], "bonded_neighbours_Å": {"O65": "Si70 1.61, Si71 1.63", "Si71": "O77 1.61, O111 1.61, O56 1.62, O65 1.63"}, "bader_charges_e": {"O65": -1.63, "Si71": 3.24}, "gap_eV": {"r²SCAN+rVV10": 6.44, "HSE06-D3(BJ)": 7.54}, "band_edges_from_the_vacuum_eV": {"r²SCAN+rVV10": {"highest_filled": -8.5, "lowest_empty": -2.06}, "HSE06-D3(BJ)": {"highest_filled": -9.41, "lowest_empty": -1.87}}, "dipole_e_Å": -0.24, "angles_deg": {"Si71–O65–Si70": 143}}, {"state": "the first arriving gas", "is": "a molecule of HF", "lengths_Å": {"F121–H122": 0.92}, "stiff_vibrations_per_cm": [4055], "bonded_neighbours_Å": {"F121": "H122 0.92", "H122": "F121 0.92"}, "bader_charges_e": {"F121": -0.77, "H122": 0.77}, "homo_lumo_gap_eV": {"r²SCAN+rVV10": 9.72, "HSE06-D3(BJ)": 10.73}}, {"state": "the second arriving gas", "is": "a molecule of NH₃", "lengths_Å": {"N123–H124": 1.01}, "stiff_vibrations_per_cm": [1663, 1665, 3449, 3570, 3574], "bonded_neighbours_Å": {"N123": "H125 1.01, H124 1.01, H126 1.01", "H124": "N123 1.01"}, "bader_charges_e": {"N123": -1.23, "H124": 0.41}, "homo_lumo_gap_eV": {"r²SCAN+rVV10": 6.21, "HSE06-D3(BJ)": 6.75}}, {"state": "the adsorbed complex", "is": "a minimum off the path, the lowest that was found before the step's heavy atoms react, which may lie at another site", "energy_eV": -1.83, "lengths_Å": {"N123–H122": 1.09, "F121–H122": 1.42, "N123–H124": 1.03, "F121–H107": 1.49, "F121–H120": 1.5}, "bonded_neighbours_Å": {"H107": "O102 1.01", "H120": "O115 1.01", "F121": "none", "H122": "N123 1.09", "N123": "H126 1.01, H125 1.03, H124 1.03, H122 1.09", "H124": "N123 1.03"}, "bader_charges_e": {"H107": 0.71, "H120": 0.72, "F121": -0.79, "H122": 0.61, "N123": -1.38, "H124": 0.55, "sum over the atoms from the gas": 0.05}, "gap_eV": {"r²SCAN+rVV10": 6.22, "HSE06-D3(BJ)": 7.33}, "dipole_e_Å": 0.32}, {"state": "the path's start", "is": "a minimum", "energy_eV": -1.41, "lengths_Å": {"Si71–F121": 4.81, "N123–H122": 1.27, "O65–H124": 4.03, "F121–H122": 1.15, "N123–H124": 1.02, "Si71–O65": 1.63}, "bonded_neighbours_Å": {"O65": "Si70 1.61, Si71 1.63", "Si71": "O111 1.61, O56 1.62, O77 1.62, O65 1.63", "F121": "H122 1.15", "H122": "F121 1.15, N123 1.27", "N123": "H126 1.01, H125 1.02, H124 1.02, H122 1.27", "H124": "N123 1.02"}, "bader_charges_e": {"O65": -1.63, "Si71": 3.25, "F121": -0.77, "H122": 0.64, "N123": -1.28, "H124": 0.52, "sum over the atoms from the gas": 0.04}, "gap_eV": {"r²SCAN+rVV10": 6.31, "HSE06-D3(BJ)": 7.42}, "dipole_e_Å": 0.03}, {"state": "saddle 1", "is": "a saddle", "energy_eV": -0.43, "lengths_Å": {"Si71–F121": 2.0, "N123–H122": 1.04, "O65–H124": 3.63, "F121–H122": 1.73, "N123–H124": 1.04, "Si71–O65": 1.69}, "angles_deg": {"H122–F121–Si71": 97, "O65–Si71–F121": 171, "F121–H122–N123": 143, "H124–N123–H122": 100, "N123–H124–O65": 123, "Si71–O65–H124": 46}, "bonded_neighbours_Å": {"O65": "Si70 1.60, Si71 1.69", "Si71": "O56 1.63, O77 1.64, O111 1.68, O65 1.69, F121 2.00", "F121": "Si71 2.00", "H122": "N123 1.04", "N123": "H126 1.01, H125 1.02, H124 1.04, H122 1.04", "H124": "N123 1.04"}, "bader_charges_e": {"O65": -1.61, "Si71": 3.25, "F121": -0.84, "H122": 0.56, "N123": -1.32, "H124": 0.57}, "gap_eV": {"r²SCAN+rVV10": 5.94, "HSE06-D3(BJ)": 6.73}, "dipole_e_Å": 0.8}, {"state": "intermediate 1", "is": "a minimum", "energy_eV": -0.56, "lengths_Å": {"Si71–F121": 1.76, "N123–H122": 1.02, "O65–H124": 3.47, "F121–H122": 2.92, "N123–H124": 1.08, "Si71–O65": 1.71}}, {"state": "intermediate 2", "is": "a minimum", "energy_eV": -0.55, "lengths_Å": {"Si71–F121": 1.74, "N123–H122": 1.02, "O65–H124": 1.92, "F121–H122": 4.11, "N123–H124": 1.04, "Si71–O65": 1.78}}, {"state": "saddle 2", "is": "a saddle", "energy_eV": -0.06, "lengths_Å": {"Si71–F121": 1.66, "N123–H122": 1.01, "O65–H124": 1.13, "F121–H122": 3.91, "N123–H124": 1.43, "Si71–O65": 2.22}, "angles_deg": {"H122–F121–Si71": 53, "O65–Si71–F121": 167, "F121–H122–N123": 104, "H124–N123–H122": 112, "N123–H124–O65": 173, "Si71–O65–H124": 88}, "imaginary_wavenumber_per_cm": 256, "stiff_vibrations_per_cm": [1431, 1580, 1640, 1667, 3438, 3558, 3581, 3618], "bonded_neighbours_Å": {"O65": "H124 1.13, Si70 1.63, Si71 2.22", "Si71": "O111 1.63, O77 1.63, O56 1.64, O65 2.22, F121 1.66", "F121": "Si71 1.66", "H122": "N123 1.01", "N123": "H122 1.01, H126 1.01, H125 1.02", "H124": "O65 1.13"}, "bader_charges_e": {"O65": -1.5, "Si71": 3.24, "F121": -0.87, "H122": 0.47, "N123": -1.29, "H124": 0.61}, "gap_eV": {"r²SCAN+rVV10": 5.99, "HSE06-D3(BJ)": 7.13}, "dipole_e_Å": 0.16}, {"state": "the path's end", "is": "a minimum", "energy_eV": -0.27, "lengths_Å": {"Si71–F121": 1.61, "N123–H122": 1.01, "O65–H124": 1.0, "F121–H122": 3.95, "N123–H124": 1.78, "Si71–O65": 2.89}, "stiff_vibrations_per_cm": [1642, 1659, 3002, 3420, 3441, 3567, 3569], "bonded_neighbours_Å": {"O65": "H124 1.00, Si70 1.61", "Si71": "O111 1.60, O77 1.61, O56 1.62, F121 1.61", "F121": "Si71 1.61", "H122": "N123 1.01", "N123": "H125 1.01, H122 1.01, H126 1.01", "H124": "O65 1.00"}, "bader_charges_e": {"O65": -1.5, "Si71": 3.25, "F121": -0.86, "H122": 0.45, "N123": -1.27, "H124": 0.67}, "gap_eV": {"r²SCAN+rVV10": 5.92, "HSE06-D3(BJ)": 6.9}, "dipole_e_Å": 0.2}, {"state": "the surface after the step", "is": "a minimum", "lengths_Å": {"Si71–F121": 1.59, "O65–H124": 0.98, "Si71–O65": 3.08}, "stiff_vibrations_per_cm": [3458, 3531], "bonded_neighbours_Å": {"O65": "H124 0.98, Si70 1.61", "Si71": "F121 1.59, O77 1.60, O111 1.61, O56 1.61", "F121": "Si71 1.59", "H124": "O65 0.98"}, "bader_charges_e": {"O65": -1.48, "Si71": 3.26, "F121": -0.86, "H124": 0.67}, "gap_eV": {"r²SCAN+rVV10": 6.28, "HSE06-D3(BJ)": 7.39}, "band_edges_from_the_vacuum_eV": {"r²SCAN+rVV10": {"highest_filled": -8.19, "lowest_empty": -1.92}, "HSE06-D3(BJ)": {"highest_filled": -9.12, "lowest_empty": -1.73}}, "dipole_e_Å": -0.15}, {"state": "the leaving gas", "is": "a molecule of NH₃", "lengths_Å": {"N123–H122": 1.01}, "stiff_vibrations_per_cm": [1661, 1662, 3443, 3564, 3565], "bonded_neighbours_Å": {"H122": "N123 1.01", "N123": "H126 1.01, H125 1.01, H122 1.01"}, "bader_charges_e": {"H122": 0.39, "N123": -1.2}, "homo_lumo_gap_eV": {"r²SCAN+rVV10": 6.21, "HSE06-D3(BJ)": 6.76}}]}, "structures": {"about": "Positions in Å of the reacting groups and the atoms that hold them, with the vacuum along +z. The minima and saddles are r²SCAN+rVV10's. The slab is periodic in its plane, so two bonded atoms may be printed a cell apart.", "the path's start": "O56 4.63 10.95 12.48; O65 2.64 9.32 13.18; Si70 1.07 9.60 13.44; Si71 4.04 10.00 13.65; O77 5.06 8.78 13.95; O111 3.89 10.79 15.04; F121 7.10 11.60 17.00; H122 6.45 10.66 17.11; N123 5.71 9.63 17.04; H124 4.92 9.90 16.46; H125 6.22 8.88 16.57; H126 5.38 9.29 17.94", "saddle 1": "O56 4.62 11.01 12.52; O65 2.76 9.33 12.99; Si70 1.21 9.57 13.32; Si71 4.09 10.06 13.74; O77 5.04 8.74 13.95; O111 3.20 10.45 15.11; F121 5.47 10.95 14.88; H122 5.58 9.70 16.07; N123 5.00 9.04 16.63; H124 4.04 9.39 16.38; H125 5.12 8.09 16.27; H126 5.19 9.10 17.63", "saddle 2": "O56 4.46 10.85 12.43; O65 2.58 9.00 13.58; Si70 1.03 9.50 13.49; Si71 4.35 10.29 13.97; O77 5.08 8.83 14.10; O111 3.27 10.79 15.08; F121 5.55 11.23 14.61; H122 3.86 8.11 16.24; N123 2.88 8.18 15.98; H124 2.71 8.57 14.62; H125 2.41 7.31 16.19; H126 2.46 8.93 16.52", "the path's end": "O56 4.65 10.96 12.53; O65 2.29 8.77 13.63; Si70 0.82 9.43 13.63; Si71 4.63 10.41 14.05; O77 5.05 8.86 14.09; O111 3.37 10.80 14.96; F121 5.82 11.21 14.80; H122 3.85 8.31 16.62; N123 2.88 8.33 16.30; H124 2.58 8.56 14.57; H125 2.38 7.58 16.77; H126 2.49 9.22 16.62"}, "notes_on_the_results": {"doubts": ["The path's start lies 0.43 eV above the adsorbed complex. No path up to it was converged, so a higher saddle may lie there."]}, "run_times": ["search for the lowest product with the learned potential PET-MAD and D3(BJ), 2 runs (122 to 126 atoms): 723 to 803 s each on 16 vCPUs (AMD EPYC).", "search for the step's paths with the learned potential PET-MAD and D3(BJ) (126 atoms): 7,238 s on 16 vCPUs (AMD EPYC).", "starts for a second search with the learned potential PET-MAD and D3(BJ) (126 atoms): 318 s on 8 vCPUs (AMD EPYC).", "searches for saddles and their ends with a learned potential, and not DFT (126 atoms): 161 s on one shared H100.", "first guesses at the step's saddles with the learned potential PET-MAD and D3(BJ) (122 atoms): 559 s on 16 vCPUs (AMD EPYC).", "relaxations with a learned potential, and not DFT (122 atoms): 30 s on one shared H100.", "checks of the proposed structures with the learned potential PET-MAD and D3(BJ) (122 atoms): 24 s on 8 vCPUs (AMD EPYC).", "search for adsorbed complexes with the learned potential PET-MAD and D3(BJ), 2 runs (126 atoms): 846 to 932 s each on 16 vCPUs (AMD EPYC).", "single points of a molecule or a capped cluster in HSE06-D3(BJ), ωB97M-V, r²SCAN+rVV10, in a triple-zeta basis, in PySCF, 10 runs (2 to 18 atoms): 8 to 149 s each on 8 vCPUs (AMD EPYC, Intel Xeon).", "CCSD(T) of a molecule or a capped cluster in a triple-zeta basis, with MP2 in a quadruple-zeta one, in PySCF, 4 runs (2 to 12 atoms): 7 to 109 s each on 8 vCPUs (AMD EPYC).", "CCSD(T) of a molecule or a capped cluster in a triple-zeta basis, with MP2 in a quadruple-zeta one, in PySCF, 6 runs (14 to 18 atoms): 191 to 563 s each on 16 vCPUs (AMD EPYC, Intel Xeon)."]}